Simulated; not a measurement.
{"formula": "Na2PuAgSb2", "space_group": "Pmc2_1", "property": "relaxed structure and formation energy", "method": {"name": "r²SCAN+rVV10", "program": "dft", "known_error": "On compounds of Pa to Cm in our tests, with or without rVV10, it missed over 50 measured formation enthalpies by 0.07 to 0.08 eV per atom and 147 volumes by 2.2% on average."}, "notes": ["A learned potential took the relaxation's first steps, and DFT finished it. No distortion of lower symmetry was looked for, except any that an order of spins or orbitals brings, so the crystal may be unstable against one.", "The values with spin–orbit coupling rest on a further run, with no atom moved and the spins started along c. All the others leave it out. With Pa to Cm we haven't tested the coupling's effect on the formation energy against measurement, and it can differ much between functionals and between programs.", "The hull is built from a list of measured and predicted phases of these elements, in the same method. Most of those were relaxed by a learned potential and then loosely by DFT, which in a few left the potential's cell as it was.", "In our tests the cohesive energies of 22 transition metals missed by 0.4 eV per atom on average, and a compound carries its elements' errors in proportion.", "In our tests the cohesive energies of Th to Cm missed by up to 1 eV per atom.", "The density takes Pu's mass number as 244.", "A label such as Na1 counts that element's sites, in the structure's order.", "Our list of phases has no other structure of this formula, so none was compared.", "A partly filled 5f shell has several states in r²SCAN, and a calculation can end in one that is up to 0.1 eV per atom above the lowest, with another gap and another ranking of the magnetic orders. In our tests, r²SCAN's volumes for metals with moments on plutonium ran from 6% too small to 10% too large.", "The moments on plutonium are the spins alone, without the orbital moment, which opposes the spin and is usually as large or larger. The real moments on plutonium, and their order, may be quite different, and in many such metals they vanish. With five 5f electrons plutonium's real moment is about 1 μB at most, and with six it is zero, so a larger spin here doesn't mean a larger real moment.", "Plutonium has no stable isotope, so this crystal is radioactive.", "r²SCAN+rVV10 can give a metal moments that are too large, or that the real one lacks, and can choose the wrong order."], "caution": "Some of these results are doubtful; see the notes after them.", "values": {"formation_energy_eV_per_atom": -0.591, "energy_above_hull_meV_per_atom": 9, "cohesive_energy_eV_per_atom": 3.05, "band_gap_eV": 0.0, "states_at_fermi_level_per_eV_per_atom": 0.23, "unenhanced_sommerfeld_coefficient_mJ_per_K2_per_mol_of_atoms": 0.54, "density_g_per_cm3": 6.77, "volume_Å3_per_atom": 26.24, "magnetic_order": "antiferromagnetic", "kind_of_order_is_decided_in_this_method": true, "net_moment_μB_per_formula_unit": 0.0, "formation_energy_with_spin_orbit_eV_per_atom": -0.584, "band_gap_with_spin_orbit_eV": 0.0, "states_at_fermi_level_with_spin_orbit_per_eV_per_atom": 0.11, "dimensions_of_bonding": 3, "is_polar": true, "nearest_neighbours_Å": {"Ag–Sb": 2.79, "Na–Sb": 3.03, "Pu–Sb": 3.11}, "neighbours": {"Na1": "4 Sb (1 at 3.03, 1 at 3.07 and 2 at 3.10 Å), 4 Na (2 at 3.38 and 2 at 3.48 Å), 2 Ag at 3.51 Å and 2 Pu at 3.55 and 3.83 Å", "Na2": "5 Sb (2 at 3.24, 1 at 3.26 and 2 at 3.62 Å), 6 Na (2 at 3.38, 2 at 3.48 and 2 at 4.00 Å) and 2 Ag at 3.55 and 3.64 Å", "Pu": "5 Sb (1 at 3.11, 2 at 3.22 and 2 at 3.24 Å), 4 Ag (2 at 3.29 and 2 at 3.74 Å) and 2 Na at 3.55 and 3.83 Å [1 more Sb at 3.84 Å]", "Ag": "4 Sb (2 at 2.79, 1 at 2.89 and 1 at 2.93 Å), 4 Pu (2 at 3.29 and 2 at 3.74 Å) and 4 Na (2 at 3.51, 1 at 3.55 and 1 at 3.64 Å)", "Sb1": "2 Ag at 2.79 Å, 6 Na at 3.03 to 3.62 Å and 1 Pu at 3.11 Å", "Sb2": "2 Ag at 2.89 and 2.93 Å, 3 Na (2 at 3.10 and 1 at 3.26 Å) and 4 Pu (2 at 3.22 and 2 at 3.24 Å)"}, "shortest_distances_of_other_pairs_Å": {"Pu–Pu": 3.87}, "lowest_mixture_of_other_formulas": [{"formula": "Na2AgSb", "space_group": "Cmcm", "share_of_atoms": 0.667, "formation_energy_eV_per_atom": -0.419, "structure_is_from": "the Materials Project"}, {"formula": "PuSb", "space_group": "Fm-3m", "share_of_atoms": 0.333, "formation_energy_eV_per_atom": -0.962, "structure_is_from": "the Materials Project"}], "energy_above_that_mixture_meV_per_atom": 9}, "structure": {"cell": {"a": 4.665, "b": 8.887, "c": 7.594}, "sites": [["Na", "2a", 0, 0.1588, 0], ["Na", "2b", 0.5, 0.0708, 0.3235], ["Pu", "2a", 0, 0.4593, 0.3615], ["Ag", "2b", 0.5, 0.3157, 0.7073], ["Sb", "2a", 0, 0.1726, 0.5954], ["Sb", "2b", 0.5, 0.3765, 0.0864]], "relaxed_in": "r²SCAN+rVV10", "before_relaxation": {"source": "a calculated one from the Alexandria database", "space_group": "Pmc2_1", "cell": {"a": 4.677, "b": 9.056, "c": 7.609}, "sites": [["Na", "2a", 0, 0.161, 0], ["Na", "2b", 0.5, 0.0748, 0.3194], ["Pu", "2a", 0, 0.4583, 0.3637], ["Ag", "2b", 0.5, 0.3118, 0.7098], ["Sb", "2a", 0, 0.1717, 0.5911], ["Sb", "2b", 0.5, 0.3829, 0.0881]]}}, "notes_on_the_results": {"notes": ["The states at the Fermi level are averaged over about 0.1 eV. Its bands overlap so little that this average may be what gives it most of them, so they and the Sommerfeld coefficient are only rough.", "The formation energy is relative to bcc Na, distorted δ-Pu (not its usual form, antiferromagnetic in r²SCAN+rVV10, unlike the real metal), fcc Ag and rhombohedral Sb.", "Any gap is under 0.05 eV, as the valence and conduction bands touch or nearly do. DFT can miss strong correlation in the 5f bands of plutonium, so the real states at the Fermi level may be quite different.", "With spin–orbit coupling it has no gap, as the valence and conduction bands overlap by at least 0.02 eV. Without it there is none, as they overlap by at least 0.02 eV. The two overlaps come from different k-points, so a change in them needn't all be the coupling's."]}, "run_times": {"relaxation_and_ground_state": ["The learned potential PET-OMat, first guess at the structure, which DFT may not use (12 atoms): 9 s on 4 vCPUs (Intel Xeon).", "r²SCAN+rVV10 single point (12 atoms, 45 k-points, spin-polarised): 1.9 min on 4 vCPUs (AMD EPYC).", "r²SCAN+rVV10 single point, 19 runs (spin-polarised): from 69 s (12 atoms, 96 k-points, light settings) to 16 min (24 atoms, 64 k-points, light settings) on 16 vCPUs (Intel Xeon), summing to 1.7 h.", "r²SCAN+rVV10 relaxation (12 atoms, 144 k-points, spin-polarised, 7 steps): 9.8 min on 16 vCPUs (Intel Xeon).", "r²SCAN+rVV10 single point with band energies, 3 runs (24 atoms, 140 k-points, spin-polarised): from 7.1 min (bands at 10 k-points) to 15 min (bands at 102 k-points) on 16 vCPUs (Intel Xeon), summing to 37 min.", "r²SCAN+rVV10 single point with density of states (24 atoms, 30 k-points, 240-point k-mesh for the density of states, spin-polarised): 5.0 min on 16 vCPUs (Intel Xeon).", "r²SCAN+rVV10+SOC single point with density of states (24 atoms, 30 k-points, 240-point k-mesh for the density of states): 31 min on 32 vCPUs (Intel Xeon).", "r²SCAN+rVV10+SOC single point with band energies (24 atoms, 30 k-points, bands at 15 k-points): 29 min on 32 vCPUs (Intel Xeon).", "Together these used 73 vCPU-hours."]}}